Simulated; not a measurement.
{"fragment": "CO", "formula": "CO", "covered_by": "CHC*, 4 in the cell, or 4.0 a nm²", "face": "Rh(111)", "about": "Part of a network of reactions for the thermal atomic layer deposition of Rh on itself. The slab was cut from the crystal at rev-vdW-DF2's lattice (a = 3.811 Å), and is 6.6 Å thick, with its lowest 50% of atoms held. In rev-vdW-DF2's tests of this slab with Cl, CO and an adatom, a finer k-mesh than the energies' moved an energy of adsorption by up to 0.01 eV (0.6%), a wider cell (where the site was the same) by 0.04 eV (2.1%), and more held layers by 0.06 eV (3.0%), where the percentages are of those energies' mean size. The clean slab has no moment in rev-vdW-DF2, but r²SCAN+rVV10 has a magnetic state that is 3 meV an atom lower, which isn't used.", "method": "Plane-wave PAW DFT in our DFT code. rev-vdW-DF2 made the structures and vibrations, from starts that learned potentials proposed, and r²SCAN+rVV10, optB88-vdW and RPBE are single points on those structures. optB88-vdW is close kin to rev-vdW-DF2, so their agreement shows little. RPBE has no dispersion, so it binds large fragments too weakly, to the slab and to each other. A star marks what is adsorbed. Energies are electronic, with no zero-point energy unless they say so. PET-MAD ran with D3 dispersion. The slab is Rh64, with its lowest 32 atoms held, in a cell of 1.01 nm² by 22.5 Å, with a dipole correction. Its k-mesh is 2×2 shifted for structures and 3×3 shifted for energies, which are extrapolated from a Gaussian smearing of 0.2 eV. Each energy had a search for lower electronic states. rev-vdW-DF2's also tested for a magnet, and the other methods have spin only where it found one. In a bond or a structure the slab's atoms are marked (s) and the layer's (l), and z is from the slab's highest atom under the layer alone. Atoms count as bonded within 1.22 times the sum of their covalent radii plus 0.1 Å, and hollows of different stacking aren't told apart. Wavenumbers are with the slab held still, so by the reduced mass the stretch of a bond to one of its atoms is too low, by up to about half where that atom is much the lighter. The layer is held still too, so the stretch of a heavy atom's bond to one of its light atoms can be several times too low. The layer's copies are spectators, and whatever the equation names is added to them. Every structure has that same count, which stay whole on the slab but are arranged anew, and its energy is taken against the layer alone, as its own search arranged it, which needn't be the lowest way. What is added can squeeze the spectators into the rest of a small cell, which can cost more than on a wide face at this coverage. Only a metal atom that is added, bare or in a complex, may bond to spectators, and not if one of its ligands is their like. Any other bond to one counts as another species, and so as another step. Whether such a layer would form, or last at a process's temperature, isn't tested here.", "the_layer_alone_in_rev-vdW-DF2": {"copies_by_their_bonds": {"C to 2 Rh; C to 3 Rh": 2, "C to 3 Rh (×2)": 2}, "it_rebuilds_the_face": "It moves atoms of the slab by up to about 0.9 Å."}, "known_errors": ["Against 9 binding energies of H, O and small molecules on Ru, Rh and Ir, derived from measurements, the mean absolute error was 0.33 eV (29% of the mean size) in rev-vdW-DF2, 0.49 (43%) in r²SCAN+rVV10, 0.33 (29%) in optB88-vdW and 0.29 (25%) in RPBE. In rev-vdW-DF2, all of them were too strong. RPBE's error is mostly that of NH₃ and two alkanes, which it binds too weakly or not at all. In rev-vdW-DF2, 7 differences between them of over 0.2 eV (0.61 on average) were 25% off, and 100% had the right sign. So rev-vdW-DF2 missed our pass mark (0.2 eV and 25%, with differences under 50% off and 85% right in sign). Trends between faces are barely tested. No measured case had a halogen, a precursor or a large ligand, or was on Mo or a compound.", "That check is of clean faces. Among spectators only two values were checked, water's binding among O on Ru and CO's barrier to burning among O on Rh (with 0.44 of a layer, against the measured 0.5), and the mean absolute error was 0.18 eV (20% of the mean size) in rev-vdW-DF2, 0.33 (37%) in r²SCAN+rVV10, 0.18 (21%) in optB88-vdW and 0.27 (30%) in RPBE. These are too few for a pass.", "A lower arrangement may exist. A fragment that is no step's reactant has seldom had such a start.", "Of 161 random states and tops on covered faces, a search twice as long from another seed found one lower by over 0.1 eV for 29 (18%), by 1.12 eV at most, and only a higher one for 25. It found one for 1 of the 2 that had none.", "In 14 random cases with no spin in the narrower cells, VASP's r²SCAN+rVV10 gave the saddles' heights over their two ends within 0.008 eV of this program's on average (1.0% of their mean size), and 0.04 eV at worst."], "search": "The learned potential PET-MAD relaxed 56 starts, and then 32 changes to the lowest. Another learned potential relaxed the lowest again. DFT relaxed 5 of the proposed structures.", "reaction": "CO(g) → CO*", "its_energy_eV": {"covered": {"rev-vdW-DF2": -2.26, "r²SCAN+rVV10": -2.45, "optB88-vdW": -2.19, "RPBE": -1.68, "range": "0.77 eV, 36% of their mean size (0.26 eV without RPBE)", "signs": "agree"}, "clean": {"rev-vdW-DF2": -2.1, "r²SCAN+rVV10": -2.3, "optB88-vdW": -2.0, "RPBE": -1.58}}, "rise_from_the_clean_face_eV": {"rev-vdW-DF2": -0.16, "r²SCAN+rVV10": -0.15, "optB88-vdW": -0.19, "RPBE": -0.09, "range": "0.10 eV, 68% of their mean size (0.04 eV without RPBE)", "signs": "agree"}, "in_rev-vdW-DF2": {"bonded": "C to 3 Rh", "bonded_on_the_clean_face": "C to 3 Rh", "bonds_to_the_slab_Å": {"C1–Rh(s)": [2.1, 2.1, 2.1]}, "own_bonds_Å": {"C1–O2": 1.19}, "bader_charge_e": -0.36, "bader_charges_e": {"C1": 0.73, "O2": -1.09}, "work_function_eV": {"the_layer_alone": 4.66, "with_it": 5.04}, "wavenumbers_cm-1": "159 161 345 356 375 1725", "to_the_nearest_spectators_Å": ["C1–C(l) 3.05", "C1–C(l) 3.05", "C1–C(l) 3.18"], "structure_Å": "C1 0.00 0.00 0.73; O2 0.04 -0.02 1.92; Rh(s) -1.38 -0.79 -0.64; Rh(s) 1.32 -0.76 -0.71; Rh(s) -0.01 1.59 -0.64; C(l) -2.83 -1.14 0.84; C(l) -0.43 3.02 0.84; C(l) 2.75 -1.59 0.78"}, "notes_on_the_results": {"doubts": ["CO*, with the layer, moves an atom of the slab by about 0.91 Å, so it doesn't simply lie on the face as that was cut."]}, "run_times": ["a search for a fragment's layers with the learned potential PET-MAD (97 atoms): 1,938 s on 16 vCPUs (AMD EPYC).", "anneals by molecular dynamics, and relaxations with a learned potential, and not DFT (76 atoms): 111 s on one shared H100.", "relaxations with a learned potential, and not DFT, 2 runs (76 to 78 atoms): 1 to 3 s each on one shared H100.", "rev-vdW-DF2 relaxation of a slab in our DFT code, 9 runs (76 to 78 atoms): 57 to 450 s each on 16 vCPUs (AMD EPYC, Intel Xeon).", "rev-vdW-DF2 single point on a slab in our DFT code, with a search for lower electronic states, 4 runs (76 to 78 atoms): 22 to 731 s each on 16 vCPUs (AMD EPYC, Intel Xeon).", "a search for a fragment's poses with the learned potential PET-MAD (66 atoms): 106 s on 16 vCPUs (AMD EPYC).", "a search for a fragment's poses among spectators with the learned potential PET-MAD (78 atoms): 357 s on 16 vCPUs (Intel Xeon).", "r²SCAN+rVV10 single point on a slab in our DFT code, with a search for lower electronic states, 2 runs (76 to 78 atoms): 105 to 172 s each on 16 vCPUs (AMD EPYC).", "optB88-vdW single point on a slab in our DFT code, with a search for lower electronic states, 2 runs (76 to 78 atoms): 76 to 154 s each on 16 vCPUs (Intel Xeon).", "RPBE single point on a slab in our DFT code, with a search for lower electronic states, 2 runs (76 to 78 atoms): 51 to 94 s each on 16 vCPUs (AMD EPYC, Intel Xeon).", "rev-vdW-DF2 force constants of an adsorbate by finite differences in our DFT code (78 atoms): 161 s on 16 vCPUs (AMD EPYC)."]}